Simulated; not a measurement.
{"formula": "Ta2O5", "space_group": "C2/c", "property": "a dopant's or impurity's charge states, levels and formation energy", "of": {"defect": "Ag on Ta's site"}, "series": ["Guests on Ta's site in Ta2O5 (C2/c)", "Ag on Ta's site in different crystals"], "results": {"r²SCAN": {"method": {"name": "r²SCAN supercell at one k-point, searched from several starting structures in PBEsol, corrected for its size, and set against HSE06's band edges, with the energies of the states that are stable or nearly so from a larger supercell of 168 atoms", "program": "VASP 6.6.1 for the supercells and the alignment of the band edges, and our DFT code for the host's permittivities, gap in HSE06 and competing phases, with our own scripts for the search, the relaxations and the size correction", "known_error": "As it's run here, against 33 measured levels of 4d and 5d metals on a site (21 in Si or Ge), this method was 0.18 eV off on average, or 14% of the gap (35% at worst), and mostly too high, where guessing mid-gap is 26% off. Any that it didn't find in the gap (5) count as at its edge. That passed our mark. The tests of the method as it's run here weren't blind: the calculation, and our rules for which values count, were refined after results on those cases had been seen, though nothing was fitted to them. Formation energies were checked only for 8 interstitial 3d metals in Si, and were 0.43 eV (16%) from measured ones on average, and mostly too low.", "formation_energies": "They are VASP's, all raised by 0.01 eV, which is our DFT code's difference from it on single points at a charge of −3, each with its own elements. That is because VASP's PAW files here are lighter. At a charge of +4 the shifted energy still lies about 0.13 eV above our DFT code's."}, "values": {"host_band_gap_in_HSE06_eV": 4.74, "stable_charges": [3, 0, -1, -2, -3, -4], "further_charges_may_be_stable": true, "transition_levels": [{"charges": "+3/0", "above_valence_band_eV": 1.1, "below_conduction_band_eV": 3.64}, {"charges": "0/-1", "above_valence_band_eV": 1.3, "below_conduction_band_eV": 3.44}, {"charges": "-1/-2", "above_valence_band_eV": 1.6, "below_conduction_band_eV": 3.14}, {"charges": "-2/-3", "above_valence_band_eV": 2.27, "below_conduction_band_eV": 2.47}, {"charges": "-3/-4", "above_valence_band_eV": 3.16, "below_conduction_band_eV": 1.58}], "formation_energy_with_fermi_level_at_valence_band_top_eV": {"+3": 2.48, "+2": 3.76, "+1": 4.82, "0": 5.77, "-1": 7.07, "-2": 8.68, "-3": 10.95, "-4": 14.11}, "formation_energy_with_fermi_level_in_mid_gap_eV": 3.84, "growth_for_these_energies": {"favours_the_defect": "most", "chemical_potentials_from_elements_at_0_K_eV": {"Ag": 0.0, "Ta": -8.07}, "in_equilibrium_with": ["elemental Ag", "O₂ gas at 1000 K and 1 bar"]}, "unpaired_electrons": {"+3": 1, "0": null, "-1": 1, "-2": null, "-3": 1, "-4": 0}}, "bader_charges": {"method": "Bader's partition of r²SCAN's density in our DFT code, on VASP's structures and spins, in units of e. They are usually much smaller than formal charges.", "by_the_cell's_charge": {"+4": {"guest": 1.37, "atom_that_it_replaces": 3.05, "nearest_neighbours": [{"element": "O", "count": 5, "mean_charge": -0.88, "in_the_perfect_crystal": -1.25}]}, "+3": {"guest": 1.39, "atom_that_it_replaces": 3.05, "nearest_neighbours": [{"element": "O", "count": 5, "mean_charge": -0.94, "in_the_perfect_crystal": -1.25}]}, "0": {"guest": 1.65, "atom_that_it_replaces": 3.05, "nearest_neighbours": [{"element": "O", "count": 6, "mean_charge": -1.02, "in_the_perfect_crystal": -1.23}]}, "−1": {"guest": 1.52, "atom_that_it_replaces": 3.05, "nearest_neighbours": [{"element": "O", "count": 6, "mean_charge": -1.06, "in_the_perfect_crystal": -1.23}]}, "−2": {"guest": 1.39, "atom_that_it_replaces": 3.05, "nearest_neighbours": [{"element": "O", "count": 6, "mean_charge": -1.11, "in_the_perfect_crystal": -1.23}]}, "−3": {"guest": 1.16, "atom_that_it_replaces": 3.05, "nearest_neighbours": [{"element": "O", "count": 6, "mean_charge": -1.14, "in_the_perfect_crystal": -1.23}]}, "−4": {"guest": 0.81, "atom_that_it_replaces": 3.05, "nearest_neighbours": [{"element": "O", "count": 6, "mean_charge": -1.14, "in_the_perfect_crystal": -1.23}]}}}, "second_code": {"method": "Our DFT code repeated the stable states in r²SCAN as single points on VASP's structures and spins, with its own PAW files and its own energies of the elements. It then searched each for a lower electronic state, with the spin free and the atoms held. The structures, the band edges, any change in a larger supercell and any hydrogen-like estimate are taken from the first calculation, so those aren't checked.", "levels_above_valence_band": {"(+3/0)": {"VASP_eV": 1.1, "dft_eV": 1.14, "difference_as_percent_of_the_gap": 0.9}, "(0/−1)": {"VASP_eV": 1.3, "dft_eV": 1.3, "difference_as_percent_of_the_gap": 0.1}, "(−1/−2)": {"VASP_eV": 1.6, "dft_eV": 1.6, "difference_as_percent_of_the_gap": -0.1}, "(−2/−3)": {"VASP_eV": 2.27, "dft_eV": 2.24, "difference_as_percent_of_the_gap": -0.8}, "(−3/−4)": {"VASP_eV": 3.16, "dft_eV": 3.14, "difference_as_percent_of_the_gap": -0.5}}, "formation_energy_from_the_elements_in_mid_gap": {"VASP_eV": 11.89, "dft_eV": 11.9, "difference_as_percent": 0.1}, "search_by_charge": {"+4": "It found no state more than 0.05 eV lower.", "+3": "It found no state more than 0.05 eV lower.", "0": "It found no state more than 0.05 eV lower.", "−1": "It found no state more than 0.05 eV lower.", "−2": "It found no state more than 0.05 eV lower.", "−3": "It found no state more than 0.05 eV lower.", "−4": "It found no state more than 0.05 eV lower."}}, "g0w0": {"method": "Our DFT code ran G₀W₀ from r²SCAN, without spin–orbit coupling, on the host's own cell, with a k-mesh of 3×3×3, and on the defect's closed shells, with the supercell's 70 sites and one k-point. A closed shell's quasiparticle gives the level with the atoms held, and our own code corrects that for the cell's size, taking its charge as a point. VASP's energy of the relaxation that follows is added where an electron leaves, and subtracted where one arrives. A level that takes several electrons at once is the mean of its steps. These levels weren't converged in the cell's size or checked against measurements, and a d or f level can depend strongly on the functional from which G₀W₀ starts.", "host's_gap_eV": 4.9, "levels": {"(0/−1)": {"r²SCAN's_level_as_percent_of_HSE06's_gap": 27, "G₀W₀'s_level_above_its_valence_band_eV": 1.13, "as_percent_of_its_gap": 23, "steps": [{"from_charge": 0, "to_charge": -1, "G₀W₀'s_level_with_the_atoms_held_eV": 1.86, "r²SCAN's_relaxation_energy_eV": 0.75, "change_in_a_larger_supercell_eV": 0.01}]}, "(−3/−4)": {"r²SCAN's_level_as_percent_of_HSE06's_gap": 67, "G₀W₀'s_level_above_its_valence_band_eV": 3.31, "as_percent_of_its_gap": 68, "steps": [{"from_charge": -4, "to_charge": -3, "G₀W₀'s_level_with_the_atoms_held_eV": 2.38, "r²SCAN's_relaxation_energy_eV": 0.77, "change_in_a_larger_supercell_eV": 0.17}]}}}}, "HSE06": {"method": {"name": "HSE06 supercell at one k-point, with the atoms relaxed from where r²SCAN left them after a search in PBEsol, and also from where the other hybrid did, and corrected for its size, with r²SCAN's changes of energy in a larger supercell of 168 atoms", "program": "Our DFT code, after the semilocal runs in VASP 6.6.1, with our own scripts for the search, the relaxations and the size correction", "known_error": "As it's run here, against 33 measured levels of 4d and 5d metals on a site (21 in Si or Ge), this method was 0.12 eV off on average, or 10% of the gap (32% at worst), and mostly too high, where guessing mid-gap is 26% off. Any that it didn't find in the gap (6) count as at its edge. That passed our mark. The tests of the method as it's run here weren't blind: the calculation, and our rules for which values count, were refined after results on those cases had been seen, though nothing was fitted to them."}, "values": {"host_band_gap_eV": 4.75, "stable_charges": [3, -2, -3, -4], "further_charges_may_be_stable": true, "transition_levels": [{"charges": "+3/-2", "above_valence_band_eV": 1.35, "below_conduction_band_eV": 3.4}, {"charges": "-2/-3", "above_valence_band_eV": 2.01, "below_conduction_band_eV": 2.74}, {"charges": "-3/-4", "above_valence_band_eV": 3.15, "below_conduction_band_eV": 1.6}], "capture_of_a_carrier": {"charge_before": -2, "captures": "electron", "zero_phonon_line_eV": 2.74, "relaxation_energy_eV": 0.98, "mean_phonon_energy_meV": 77, "huang_rhys_factor": 12.7, "classical_barrier_to_nonradiative_capture_eV": 0.78, "emission_peak_if_radiative_eV": 1.75, "emission_width_at_300_K_eV": 0.68}}}, "DD-RSH-CAM": {"method": {"name": "DD-RSH-CAM supercell at one k-point, with the atoms relaxed from where r²SCAN left them after a search in PBEsol, and also from where the other hybrid did, and corrected for its size, with r²SCAN's changes of energy in a larger supercell of 168 atoms", "program": "Our DFT code, after the semilocal runs in VASP 6.6.1, with our own scripts for the search, the relaxations and the size correction", "known_error": "As it's run here, against 31 measured levels of 4d and 5d metals on a site (21 in Si or Ge), this method was 0.17 eV off on average, or 13% of the gap (32% at worst), and mostly too high, where guessing mid-gap is 25% off. Any that it didn't find in the gap (6) count as at its edge. That passed our mark. It gave no value for 2 more. The tests of the method as it's run here weren't blind: the calculation, and our rules for which values count, were refined after results on those cases had been seen, though nothing was fitted to them."}, "values": {"host_band_gap_eV": 5.64, "stable_charges": [3, 2, -2, -3, -4], "further_charges_may_be_stable": true, "transition_levels": [{"charges": "+3/+2", "above_valence_band_eV": 1.58, "below_conduction_band_eV": 4.06}, {"charges": "+2/-2", "above_valence_band_eV": 2.07, "below_conduction_band_eV": 3.58}, {"charges": "-2/-3", "above_valence_band_eV": 2.37, "below_conduction_band_eV": 3.28}, {"charges": "-3/-4", "above_valence_band_eV": 3.64, "below_conduction_band_eV": 2.0}], "capture_of_a_carrier": {"charge_before": -2, "captures": "electron", "zero_phonon_line_eV": 3.28, "relaxation_energy_eV": 1.08, "mean_phonon_energy_meV": 80, "huang_rhys_factor": 13.4, "classical_barrier_to_nonradiative_capture_eV": 1.12, "emission_peak_if_radiative_eV": 2.2, "emission_width_at_300_K_eV": 0.73}}}}, "formation_energy_from_the_elements_in_mid_gap": {"about": "The guest comes from its element at 0 K, and any atom that it replaces returns to its own, so no compound limits their chemical potentials. The Fermi level is in the middle of HSE06's gap, and each method has its own lowest charge there. The elements have r²SCAN's structures and magnetic orders in each method, but for weak moments and moves worth under 0.05 eV, and any change that r²SCAN found in a larger supercell is added in each. Unless it's noted otherwise, the r²SCAN and rev-vdW-DF2 values are VASP's, shifted by our DFT code's difference from it on single points in r²SCAN. The HSE06 value comes from the same code and supercells as its levels, with no dispersion forces. The rev-vdW-DF2 value comes from single points in VASP on r²SCAN's structures and spins, at each charge within 0.5 eV of the lowest in r²SCAN. HSE06's and rev-vdW-DF2's formation energies haven't been checked against measurements. HSE06's value rests on elemental Ta, and a hybrid is poorly suited to a metal with partly filled d bands.", "r²SCAN": {"program": "VASP, shifted towards our DFT code", "charge": -3, "energy_eV": 11.9}, "HSE06": {"program": "our DFT code", "charge": -3, "energy_eV": 12.19, "by_charge_with_fermi_level_at_valence_band_top_eV": {"+3": 10.57, "−2": 17.3, "−3": 19.31, "−4": 22.46}}, "rev-vdW-DF2": {"program": "VASP, shifted towards our DFT code", "charge": -3, "energy_eV": 11.5}, "agreement": {"on_the_sign": "they agree", "spread_eV": 0.69, "spread_as_percent_of_the_mean_size": 6}}, "explaining_quantities": {"about": "These are for the first supercell, and the charges that came out stable, except those whose energy is only an estimate. Each functional relaxes from the last one's structure, and stops once it's predicted to gain under 8 meV more (16 in r²SCAN, after its first step), so distances may be a few hundredths of an Å off its own minimum, or still the last one's. One k-point can split bonds that should be equal, by as much as 6% for a soft centre in a narrow gap, and so a splitting of that size doesn't show a real distortion. A guest's move off its site may be false too. Orbitals are Kohn–Sham ones at the supercell's one k-point, which misses the band edges, and count from that functional's own valence-band top with no correction for the cell's charge, so they aren't transition levels. The nearest atoms needn't all be bonded.", "host_band_edges_on_r²SCAN's_structure_with_the_mean_potentials_aligned": {"r²SCAN": {"valence_band_top_eV": 0.0, "conduction_band_bottom_eV": 3.63}, "HSE06": {"valence_band_top_eV": -0.72, "conduction_band_bottom_eV": 4.02}}, "host_static_permittivity_in_r²SCAN_principal_values": [20.1, 29.1, 47.3], "r²SCAN": {"moments_and_shares": "within VASP's atomic spheres", "nearest_atoms_of_the_replaced_atom_Å": {"O": [1.84, 1.91, 1.99, 1.99, 2.13, 2.16]}, "by_charge": {"+4": {"is_settled": false, "nearest_atoms_Å": {"O": [1.96, 1.97, 2.0, 2.12, 2.31, 2.53]}, "guest_off_its_site_Å": 0.3, "largest_move_of_a_host_atom_Å": 1.61, "the_cell's_moment_μB": 2, "moment_on_the_guest_μB": 0.11, "highest_filled_orbital": {"eV": 0.0, "percent_on_the_guest": 6}, "lowest_empty_orbital": {"eV": 0.36, "percent_on_the_guest": 5}}, "+3": {"nearest_atoms_Å": {"O": [1.95, 1.99, 2.03, 2.07, 2.24, 2.5]}, "guest_off_its_site_Å": 0.26, "largest_move_of_a_host_atom_Å": 1.61, "the_cell's_moment_μB": 1, "moment_on_the_guest_μB": 0.13, "highest_filled_orbital": {"eV": 0.08, "percent_on_the_guest": 6}, "lowest_empty_orbital": {"eV": 0.6, "percent_on_the_guest": 19}}, "0": {"is_settled": false, "no_atom_moved_in_this_functional": true, "nearest_atoms_Å": {"O": [1.97, 1.97, 2.0, 2.03, 2.05, 2.07]}, "guest_off_its_site_Å": 0.16, "largest_move_of_a_host_atom_Å": 0.14, "the_cell's_moment_μB": 0, "highest_filled_orbital": {"eV": -0.08, "percent_on_the_guest": 1}, "lowest_empty_orbital": {"eV": 0.78, "percent_on_the_guest": 34}}, "-1": {"no_atom_moved_in_this_functional": true, "nearest_atoms_Å": {"O": [1.96, 2.0, 2.05, 2.06, 2.13, 2.19]}, "guest_off_its_site_Å": 0.14, "largest_move_of_a_host_atom_Å": 0.18, "the_cell's_moment_μB": 1, "moment_on_the_guest_μB": 0.34, "highest_filled_orbital": {"eV": 0.31, "percent_on_the_guest": 30}, "lowest_empty_orbital": {"eV": 1.03, "percent_on_the_guest": 37}}, "-2": {"is_settled": false, "no_atom_moved_in_this_functional": true, "nearest_atoms_Å": {"O": [2.05, 2.06, 2.09, 2.13, 2.18, 2.2]}, "guest_off_its_site_Å": 0.1, "largest_move_of_a_host_atom_Å": 0.19, "the_cell's_moment_μB": 2, "moment_on_the_guest_μB": 0.82, "highest_filled_orbital": {"eV": 0.54, "percent_on_the_guest": 35}, "lowest_empty_orbital": {"eV": 1.54, "percent_on_the_guest": 45}}, "-3": {"nearest_atoms_Å": {"O": [2.05, 2.11, 2.14, 2.21, 2.26, 2.42]}, "guest_off_its_site_Å": 0.08, "largest_move_of_a_host_atom_Å": 0.4, "the_cell's_moment_μB": 1, "moment_on_the_guest_μB": 0.52, "highest_filled_orbital": {"eV": 1.11, "percent_on_the_guest": 52}, "lowest_empty_orbital": {"eV": 1.97, "percent_on_the_guest": 54}}, "-4": {"nearest_atoms_Å": {"O": [2.19, 2.21, 2.22, 2.22, 2.38, 2.45]}, "guest_off_its_site_Å": 0.09, "largest_move_of_a_host_atom_Å": 0.43, "the_cell's_moment_μB": 0, "highest_filled_orbital": {"eV": 2.07, "percent_on_the_guest": 66}, "lowest_empty_orbital": {"eV": 3.72, "percent_on_the_guest": 0}}}}, "HSE06": {"moments_and_shares": "Hirshfeld's and Voronoi's, in our DFT code", "nearest_atoms_of_the_replaced_atom_Å": {"O": [1.83, 1.91, 1.98, 1.99, 2.12, 2.15]}, "by_charge": {"+4": {"is_settled": false, "nearest_atoms_Å": {"O": [2.01, 2.12, 2.41, 2.52]}, "guest_off_its_site_Å": 0.3, "largest_move_of_a_host_atom_Å": 1.65, "the_cell's_moment_μB": 2, "moment_on_the_guest_μB": 0.04, "highest_filled_orbital": {"eV": -0.02, "percent_on_the_guest": 3}, "lowest_empty_orbital": {"eV": 1.95, "percent_on_the_guest": 14}}, "+3": {"nearest_atoms_Å": {"O": [1.96, 2.01, 2.12, 2.35, 2.52]}, "guest_off_its_site_Å": 0.29, "largest_move_of_a_host_atom_Å": 1.66, "the_cell's_moment_μB": 1, "moment_on_the_guest_μB": 0.02, "highest_filled_orbital": {"eV": 0.04, "percent_on_the_guest": 5}, "lowest_empty_orbital": {"percent_on_the_guest": 15}}, "-2": {"nearest_atoms_Å": {"O": [2.06, 2.08, 2.15, 2.18, 2.2]}, "guest_off_its_site_Å": 0.1, "largest_move_of_a_host_atom_Å": 0.18, "the_cell's_moment_μB": 2, "moment_on_the_guest_μB": 0.89, "highest_filled_orbital": {"eV": 0.3, "percent_on_the_guest": 25}, "lowest_empty_orbital": {"eV": 2.51, "percent_on_the_guest": 42}}, "-3": {"nearest_atoms_Å": {"O": [2.11, 2.15, 2.21, 2.27, 2.43]}, "guest_off_its_site_Å": 0.08, "largest_move_of_a_host_atom_Å": 0.41, "the_cell's_moment_μB": 1, "moment_on_the_guest_μB": 0.57, "highest_filled_orbital": {"eV": 0.9, "percent_on_the_guest": 38}, "lowest_empty_orbital": {"eV": 3.28, "percent_on_the_guest": 53}}, "-4": {"nearest_atoms_Å": {"O": [2.2, 2.23, 2.23, 2.25, 2.39, 2.48]}, "guest_off_its_site_Å": 0.1, "largest_move_of_a_host_atom_Å": 0.45, "the_cell's_moment_μB": 0, "highest_filled_orbital": {"eV": 2.03, "percent_on_the_guest": 60}, "lowest_empty_orbital": {"eV": 4.86, "percent_on_the_guest": 0}}}}, "DD-RSH-CAM": {"moments_and_shares": "Hirshfeld's and Voronoi's, in our DFT code", "nearest_atoms_of_the_replaced_atom_Å": {"O": [1.82, 1.9, 1.98, 1.99, 2.12, 2.14]}, "by_charge": {"+4": {"is_settled": false, "nearest_atoms_Å": {"O": [1.92, 2.01, 2.14, 2.39, 2.53]}, "guest_off_its_site_Å": 0.31, "largest_move_of_a_host_atom_Å": 1.69, "the_cell's_moment_μB": 2, "moment_on_the_guest_μB": 0.02, "highest_filled_orbital": {"eV": -0.04, "percent_on_the_guest": 2}, "lowest_empty_orbital": {"eV": 3.08, "percent_on_the_guest": 30}}, "+3": {"nearest_atoms_Å": {"O": [1.95, 2.0, 2.15, 2.35, 2.53]}, "guest_off_its_site_Å": 0.31, "largest_move_of_a_host_atom_Å": 1.69, "the_cell's_moment_μB": 1, "moment_on_the_guest_μB": 0.02, "highest_filled_orbital": {"eV": 0.01, "percent_on_the_guest": 4}, "lowest_empty_orbital": {"eV": 3.04, "percent_on_the_guest": 30}}, "+2": {"nearest_atoms_Å": {"O": [2.08, 2.26, 2.39, 2.44]}, "guest_off_its_site_Å": 0.44, "largest_move_of_a_host_atom_Å": 1.71, "the_cell's_moment_μB": 2, "moment_on_the_guest_μB": 0.59, "highest_filled_orbital": {"eV": 0.1, "percent_on_the_guest": 19}, "lowest_empty_orbital": {"eV": 3.63, "percent_on_the_guest": 31}}, "-2": {"nearest_atoms_Å": {"O": [2.03, 2.05, 2.08, 2.15, 2.18, 2.19]}, "guest_off_its_site_Å": 0.1, "largest_move_of_a_host_atom_Å": 0.18, "the_cell's_moment_μB": 2, "moment_on_the_guest_μB": 0.93, "highest_filled_orbital": {"eV": -0.01, "percent_on_the_guest": 14}, "lowest_empty_orbital": {"eV": 3.54, "percent_on_the_guest": 44}}, "-3": {"nearest_atoms_Å": {"O": [2.11, 2.16, 2.2, 2.28, 2.44]}, "guest_off_its_site_Å": 0.09, "largest_move_of_a_host_atom_Å": 0.42, "the_cell's_moment_μB": 1, "moment_on_the_guest_μB": 0.63, "highest_filled_orbital": {"eV": 0.64, "percent_on_the_guest": 31}, "lowest_empty_orbital": {"eV": 4.49, "percent_on_the_guest": 56}}, "-4": {"nearest_atoms_Å": {"O": [2.21, 2.23, 2.24, 2.27, 2.39, 2.51]}, "guest_off_its_site_Å": 0.12, "largest_move_of_a_host_atom_Å": 0.48, "the_cell's_moment_μB": 0, "highest_filled_orbital": {"eV": 1.69, "percent_on_the_guest": 57}, "lowest_empty_orbital": {"eV": 5.75, "percent_on_the_guest": 0}}}}}, "structure": {"host": {"relaxed_in": "r²SCAN", "relaxed_by": "our DFT code", "cell": {"a": 12.823, "b": 4.867, "c": 5.535, "beta": 103.8}, "sites": [["Ta", "8f", 0.1403, 0.2463, 0.2657], ["O", "4e", 0, 0.1033, 0.25], ["O", "8f", 0.1103, 0.4453, 0.9752], ["O", "8f", 0.2049, 0.0705, 0.6276]], "starting_structure": "a calculated one from the Open Quantum Materials Database"}, "defect_in_r²SCAN": {"supercell_vectors_Å": [[6.411, -7.301, 0.028], [-7.755, -2.434, 5.341], [-5.068, -7.301, -5.397]], "the_16_nearest_atoms_from_the_guest_by_charge_Å": {"+4, not settled": [["O", -0.89, 1.48, 0.93], ["O", 1.68, 0.87, 0.54], ["O", 0.81, -1.57, -0.94], ["O", -1.96, -0.41, -0.71], ["O", 0.1, -0.85, 2.14], ["O", -1.82, 0.62, -1.64], ["Ta", 2.04, 0.05, 2.49], ["O", 2.56, -1.48, 1.33], ["O", 2.05, 1.48, -2.21], ["O", 0.66, 3.19, -0.92], ["O", -0.92, -3.22, 0.91], ["Ta", 2.59, -2.41, -0.27], ["O", -2.91, 1.44, -1.45], ["Ta", 2.57, 2.46, -0.33], ["Ta", -0.88, 2.42, 2.52], ["O", 0.96, 1.62, 3.14]], "+3": [["O", -0.86, 1.49, 0.92], ["O", 1.72, 0.86, 0.51], ["O", 0.85, -1.58, -0.95], ["O", -1.89, -0.47, -0.71], ["O", 0.16, -0.86, 2.06], ["O", -1.76, 0.56, -1.68], ["Ta", 2.03, 0.01, 2.46], ["O", 2.64, -1.49, 1.32], ["O", 2.11, 1.47, -2.22], ["O", 0.72, 3.19, -0.92], ["O", -0.87, -3.25, 0.91], ["O", -2.85, 1.43, -1.44], ["Ta", 2.64, -2.41, -0.27], ["Ta", -0.82, 2.42, 2.52], ["Ta", 2.63, 2.44, -0.33], ["Ta", -0.93, -2.4, 2.59]], "0, not settled": [["O", -0.15, 0.84, -1.77], ["O", -0.81, 1.51, 0.96], ["O", -1.82, -0.8, -0.22], ["O", 1.77, 0.86, 0.49], ["O", 0.91, -1.61, -0.87], ["O", 0.23, -0.85, 1.87], ["Ta", 2.11, 0.01, 2.45], ["O", 2.74, -1.49, 1.31], ["O", 0.9, 3.27, -0.84], ["Ta", -3.55, -0.06, -0.3], ["O", -2.97, 1.47, -1.41], ["O", -1.22, -1.73, -2.93], ["Ta", -0.78, 2.43, 2.57], ["O", 2.43, 1.54, -2.2], ["Ta", -0.79, -2.46, 2.57], ["O", -0.77, -3.42, 1.01]], "-1": [["O", -0.13, 0.9, -1.74], ["O", -0.79, 1.55, 0.98], ["O", 0.96, -1.59, -0.88], ["O", 0.25, -0.83, 1.87], ["O", -1.94, -0.85, -0.21], ["O", 1.89, 0.96, 0.56], ["Ta", 2.12, 0.07, 2.43], ["O", 2.76, -1.45, 1.31], ["O", 0.92, 3.32, -0.82], ["O", -1.2, -1.66, -2.9], ["Ta", -3.57, -0.03, -0.29], ["Ta", -0.77, -2.41, 2.58], ["O", -2.97, 1.5, -1.4], ["O", -0.77, -3.38, 1.02], ["O", 2.45, 1.59, -2.18], ["Ta", -0.78, 2.47, 2.56]], "-2, not settled": [["O", -0.12, 0.93, -1.82], ["O", -0.8, 1.6, 1.03], ["O", -1.9, -0.84, -0.19], ["O", 1.03, -1.64, -0.89], ["O", 1.88, 0.94, 0.57], ["O", 0.3, -0.86, 2.01], ["Ta", 2.11, 0.05, 2.45], ["O", 2.79, -1.46, 1.33], ["O", -1.16, -1.68, -2.88], ["Ta", -3.53, -0.03, -0.27], ["O", 0.95, 3.32, -0.82], ["O", -2.93, 1.5, -1.38], ["O", -0.72, -3.36, 1.03], ["Ta", -0.73, -2.4, 2.6], ["Ta", 0.55, 2.38, -2.71], ["O", 2.48, 1.59, -2.17]], "-3": [["O", -0.06, 0.99, -1.79], ["O", -0.74, 1.67, 1.05], ["O", 1.1, -1.62, -0.87], ["O", 0.34, -0.8, 2.03], ["O", -2.05, -0.95, -0.16], ["O", 2.06, 1.06, 0.68], ["Ta", 2.14, 0.11, 2.46], ["O", -1.11, -1.6, -2.83], ["O", 2.83, -1.41, 1.36], ["Ta", -3.52, 0.0, -0.24], ["O", -2.88, 1.54, -1.35], ["O", -0.68, -3.31, 1.07], ["Ta", -0.68, -2.34, 2.63], ["Ta", 0.64, -2.33, -2.68], ["O", 1.01, 3.38, -0.78], ["Ta", 0.59, 2.42, -2.67]], "-4": [["O", -0.08, 0.98, -1.96], ["O", -0.71, 1.81, 1.06], ["O", -1.99, -0.97, -0.14], ["O", 1.2, -1.65, -0.87], ["O", 0.41, -0.82, 2.19], ["O", 2.1, 1.04, 0.7], ["Ta", 2.16, 0.09, 2.48], ["O", -1.04, -1.62, -2.81], ["Ta", -3.44, 0.01, -0.22], ["O", -2.8, 1.56, -1.31], ["O", -0.6, -3.28, 1.09], ["O", 2.89, -1.42, 1.4], ["Ta", 0.73, -2.33, -2.64], ["O", 1.06, 3.36, -0.76], ["Ta", -0.62, -2.34, 2.68], ["Ta", 0.64, 2.41, -2.65]]}}}, "notes": {"on all the methods": ["Charges from +4 to −4 were calculated, in a supercell of 70 atoms whose images lie 9.7 Å apart. There, at one mean-value k-point, away from Γ, VASP relaxed 171 defect structures with PBEsol, and then, with r²SCAN, the best at each charge that the defect held. A relaxation stops, often at its first step in the second functional, once it is predicted to gain under 4 meV more in the first or 8 meV in the second (16 after its first step), and that gain is counted. One that runs out of steps may have up to 50 meV left. The size correction (after Kumagai and Oba) uses a static permittivity of 20 to 47 by axis. Of the structures in PBEsol, 60 began from random distortions, at charges of +4, +3, +2, +1, 0, −1, −2, −3 and −4, and 32 of these came to no usable end. Where PBEsol left other forms near the best there, the lowest few were relaxed in r²SCAN too. Last, two in PBEsol began from the best structure of a nearby charge. That stage found no clearly lower state that is counted. Afterwards the best structure was relaxed again in r²SCAN with another net moment: 2 μB at +4 and 2 μB at 0. Such starting structures were picked by the spins that a hybrid or a second code had found in a first pass, by close d orbitals, or by the next charge's new spin. That gave a lower state, in the first supercell by 0.21 eV at +4 (from 0 to 2 μB).", "Only the nearest neighbours are listed, so longer bonds may be left out.", "Every value leaves out spin–orbit coupling, which in r²SCAN narrows the host's gap by 0.03 eV (1%).", "The host was relaxed with its symmetry kept. On a coarser k-mesh that both codes took, VASP's gap with the supercell's PAW files differs from our DFT code's in HSE06 by −0.093 eV (−2.0%), and in DD-RSH-CAM by −0.162 eV (−2.9%). The conduction-band bottom is set by our DFT code's gap, so depths below it from VASP's cells would change by as much against VASP's own.", "DD-RSH-CAM's share of exact exchange comes from the electronic permittivity in r²SCAN, and wasn't made self-consistent. Fitted to the screening in the random-phase approximation on r²SCAN's bands, its inverse range is 1.43 Å⁻¹.", "The search can still miss a lower structure. In 91 settled defects of a random sample, twelve further random starting structures at each charge that they held lowered the least energy at some Fermi level by over 0.1 eV in 11, in r²SCAN's first supercell. The median of those falls was 0.4 eV (17% of the gap), and the largest 1.9 eV. Counting unstable charges too, 27 of 424 states fell by over 0.1 eV. This record's values include no such further random structures.", "To scale any error here, 0.1 eV is 2.1% of this crystal's gap in HSE06. The tests and other runs of ours that the methods' notes cite mostly used earlier builds of the programs."], "on r²SCAN": ["Aligned by the mean electrostatic potential, HSE06's valence-band top lies 0.72 eV below r²SCAN's, and its conduction-band bottom 0.39 eV above r²SCAN's, whose gap is 3.63 eV with the supercell's settings. Unless it is said below, a deep level stays put while those edges move, so its depth changes by that edge's shift.", "With r²SCAN, VASP also relaxed the states that are stable or nearly so in a larger supercell, of 168 atoms whose images lie 12.8 Å apart, and corrected them likewise. That changed their energies by +0.78 eV at +4, +0.50 eV at +3, +0.15 eV at +2, +0.06 eV at +1, +0.01 eV at 0, +0.02 eV at −1, +0.06 eV at −2, +0.17 eV at −3 and +0.33 eV at −4. The results include those changes, while the structures and the relaxation that follows a capture are the first cell's. Any other charge takes the change of the nearest one that was repeated. Counting from the valence-band top, the first cell alone gave (+4/+3) at 0.73 eV; (+3/0) at 1.26 eV; (0/−1) at 1.28 eV; (−1/−2) at 1.56 eV; (−2/−3) at 2.17 eV; (−3/−4) at 3.00 eV. Not all of that is settled. A still larger cell might move (+4/+3), (+3/0), (−2/−3), (−3/−4) and the formation energy by up to as much again, either way.", "The level (+3/0) takes more than one electron at once (negative U), and there the charge +2 lies 0.19 eV higher and +1 lies 0.15 eV higher.", "At a charge of −4, it has 6 O at 2.19 to 2.45 Å, where Ta had 6 O at 1.84 to 2.15 Å. At a charge of −3, with one unpaired electron and 53% of the atoms' spin on one Ag, it has 6 O at 2.05 to 2.42 Å, where Ta had 6 O at 1.84 to 2.15 Å. At a charge of −2, with two unpaired electrons and 43% of the atoms' spin on one Ag, it has 6 O at 2.05 to 2.20 Å, where Ta had 6 O at 1.84 to 2.15 Å. At a charge of −1, with one unpaired electron and 74% of the atoms' spin on one Ag and two O, it has 6 O at 1.96 to 2.19 Å, where Ta had 6 O at 1.84 to 2.15 Å. At a charge of 0, it has 6 O at 1.97 to 2.07 Å, where Ta had 6 O at 1.84 to 2.15 Å.", "Of that relaxation, 0.38 eV is the correction for the cell's size, mostly for the ions' polarisation beyond it. The motion and its forces are only those within the cell. By the forces that set off that motion, the phonons' mean energy is 76 meV, and so the Huang–Rhys factor is 13. That makes the band 0.64 eV wide at half its height in the cold, and 0.68 eV at 300 K. The two states' parabolas cross 0.56 eV up, which is the classical barrier to capture without light. Any error in HSE06's gap passes into these energies. Stiff modes rule the phonons' mean energy, so the Huang–Rhys factor is a lower bound. This isn't the light of a transition within Ag's own d or f shells, which wasn't calculated. In our tests of an earlier version of this method in GaN, emission peaks were 0.15 to 0.9 eV too low, or 4 to 26% of its gap.", "Where Ag has a partly filled d or f shell, its levels are less sure, since r²SCAN misplaces such a shell. The spin isn't settled, since in the first supercell, with two unpaired electrons the charge of 0 lies only about 0.06 eV higher than with none; and with no unpaired electrons the charge of −2 lies only about 0.11 eV higher than with two.", "At a charge of +4 the last hole lies on the host, is repelled by the defect, and is bound by less than the valence-band top moves from r²SCAN to HSE06, so that charge isn't counted. Whether a charge more positive than +3 is stable isn't known, since that turns on an energy that this method can't give.", "These numbers aren't settled, and are only for information. With the Fermi level at the valence-band top, the formation energy came out at 2.02 eV at a charge of +4. Counted from the valence-band top, the runs put the level (+4/+3) at 0.46 eV.", "O₂ is taken as no richer than at 1000 K and 1 bar, and all else is at 0 K. With the Fermi level less than 1.21 eV below the conduction-band bottom its energy is below zero, so it would form until it had pushed the Fermi level back.", "Its structure at a charge of +3 isn't described here, and may differ by bonds that are broken or made. In such a compound of Ta, HSE06's gap may be too wide as well as too narrow, and the levels' depths err with it. The edges' error also passes into the formation energies of charged states, and of those with a shallow or localised carrier.", "At a charge of +3, some of the holes are in a bond between the host's own O atoms. In r²SCAN the lowest such bond that we found in the perfect crystal, calculated likewise, has its own level (+2/0) 0.56 eV above the valence-band top. To move two of the defect's holes into one far away would cost 1.21 eV at +3. The perfect crystal wasn't tried with several such bonds, which may attract each other, so a level at which a second one forms may still be the host's.", "The chemical potentials rest on energies at 0 K in r²SCAN, by our DFT code, of the elements, the host and any competing phases, each relaxed within its symmetry and searched for lower magnetic states in small cells. Those phases were picked from lists of known and predicted crystals by earlier calculations and learned potentials' estimates, so one may have been missed. Unmeasured cells that seem to be only the host with a little of the guest weren't counted."], "on HSE06": ["Our DFT code then relaxed the perfect cell and 16 of the defect's structures in HSE06, on the same lattice. The perfect cell's atoms moved by up to 0.04 Å, which gained 0.10 eV, and the defect's structures were given the same moves beforehand. The valence-band top and the gap of 4.75 eV are HSE06's by our DFT code for the crystal's own cell, whose atoms were relaxed likewise, but on a k-mesh and with its symmetry kept. That widened the gap by 0.01 eV.", "A charge of +4 isn't counted, since in r²SCAN the last carrier at +4 lies on the host, and is repelled by the defect.", "At each structure's end our DFT code searched for a lower electronic state, with the net spin free. The atoms were held in that search, so it can miss a state that is lower only once they have moved. For the states that count it found none more than 0.03 eV lower.", "At a charge of +2 the defect was also relaxed from the structure and spin that it has in DD-RSH-CAM, which gave no clearly lower state that it holds tightly. At a charge of 0 the defect was also relaxed from the structure and spin that it has in DD-RSH-CAM, which gave no clearly lower state that it holds tightly.", "With r²SCAN, VASP also relaxed the states that are stable or nearly so in a larger supercell, of 168 atoms whose images lie 12.8 Å apart, and corrected them likewise. That changed their energies by +0.78 eV at +4, +0.50 eV at +3, +0.15 eV at +2, +0.06 eV at +1, +0.01 eV at 0, +0.02 eV at −1, +0.06 eV at −2, +0.17 eV at −3 and +0.33 eV at −4. HSE06 wasn't run in that cell, and its energies at those charges are given the same changes. A still larger cell might move a level by up to as much again, either way. Any other charge takes the change of the nearest one that was repeated.", "As the Fermi level rises through the gap, the defect's charge seems to go from +4 to +3, then −2, then −3, then −4. (+4/+3) isn't settled, and came out 0.38 eV above the valence-band top and 4.37 eV below the conduction-band bottom. (+3/−2) lies 1.35 eV above the valence-band top and 3.40 eV below the conduction-band bottom. It takes more than one electron at once (negative U), and there the charge +2 lies 0.16 eV higher, +1 lies 0.77 eV higher, 0 lies 0.17 eV higher and −1 lies 0.06 eV higher. (−2/−3) lies 2.01 eV above the valence-band top and 2.74 eV below the conduction-band bottom. (−3/−4) lies 3.15 eV above the valence-band top and 1.60 eV below the conduction-band bottom.", "Counting from the valence-band top, the study from r²SCAN's energies, in HSE06's gap of 4.74 eV on r²SCAN's structure, has (+4/+3) at 0.46 eV; (+3/0) at 1.10 eV; (0/−1) at 1.30 eV; (−1/−2) at 1.60 eV; (−2/−3) at 2.27 eV; (−3/−4) at 3.16 eV. Not all of that study's levels are settled.", "At a charge of −4, it has 6 O at 2.20 to 2.48 Å, where Ta had 6 O at 1.83 to 2.15 Å.", "The defect's own relaxation in HSE06 gained 0.26 eV at +4, 0.36 eV at +3, 0.22 eV at +2, 0.07 eV at +1, 0.04 eV at 0, 0.01 eV at −1, 0.02 eV at −2, 0.02 eV at −3 and 0.04 eV at −4.", "At a charge of −2 the defect can capture an electron from the conduction-band bottom, which frees 2.74 eV. The atoms then move, by 2.1 amu^½ Å in mass-weighted distance, and give 0.98 eV to phonons, so the emission peaks at 1.75 eV. Of that relaxation, 0.33 eV is the correction for the cell's size, mostly for the ions' polarisation beyond it. The motion and its forces are only those within the cell. By the forces that set off that motion, the phonons' mean energy is 77 meV, and so the Huang–Rhys factor is 13. That makes the band 0.65 eV wide at half its height in the cold, and 0.68 eV at 300 K. The two states' parabolas cross 0.78 eV up, which is the classical barrier to capture without light. Any error in HSE06's gap passes into these energies. Stiff modes rule the phonons' mean energy, so the Huang–Rhys factor is a lower bound. This isn't the light of a transition within Ag's own d or f shells, which wasn't calculated. This hybrid's light, as it's calculated here, wasn't checked against measurement.", "Where Ag has a partly filled d or f shell, its levels are less sure, since its starting structures and spins come from semilocal functionals, and a hybrid too can misplace such a shell.", "In such a compound of Ta, HSE06's gap may be too wide as well as too narrow, and the levels' depths err with it.", "The search can miss holes that are trapped on separate anions, and the hybrid was given a further start for them only where its notes say so, on one choice of atoms. So a state with several holes may lie lower than any here, by some tenths of an eV or more, which would move or add levels on the valence band's side.", "At a charge of +3, some of the holes are in a bond between the host's own O atoms. In HSE06 the lowest such bond that we found in the perfect crystal, calculated likewise, has its own level (+2/0) 0.67 eV above the valence-band top. To move two of the defect's holes into one far away would cost 2.12 eV at +3. The perfect crystal wasn't tried with several such bonds, which may attract each other, so a level at which a second one forms may still be the host's."], "on DD-RSH-CAM": ["Our DFT code then relaxed the perfect cell and 16 of the defect's structures in DD-RSH-CAM, on the same lattice. The perfect cell's atoms moved by up to 0.07 Å, which gained 0.39 eV, and the defect's structures were given the same moves beforehand. The valence-band top and the gap of 5.64 eV are DD-RSH-CAM's by our DFT code for the crystal's own cell, whose atoms were relaxed likewise, but on a k-mesh and with its symmetry kept. That widened the gap by 0.02 eV. DD-RSH-CAM's share of exact exchange falls from 100% at short range to 19% at long range, which is the inverse of the crystal's electronic permittivity, and is half way between at 0.3 Å. Where a band edge is made of d levels whose shell isn't full, DD-RSH-CAM's gap can be far too wide: by 1 to 3 eV in the monoxides from MnO to NiO (Liu et al., 2020, J. Phys.: Condens. Matter 32, 015502). In our tests it is 0.7 eV too wide in TiO₂, whose shell is empty, and in LiCoO₂, whose cobalt has no moment, it is 6.5 eV where HSE06 gives 4.2.", "A charge of +4 isn't counted, since in r²SCAN the last carrier at +4 lies on the host, and is repelled by the defect.", "At each structure's end our DFT code searched for a lower electronic state, with the net spin free. The atoms were held in that search, so it can miss a state that is lower only once they have moved. For the states that count it found none more than 0.03 eV lower.", "At a charge of +2 the defect was also relaxed from the structure and spin that it has in HSE06, which gave no clearly lower state that it holds tightly. At a charge of 0 the defect was also relaxed from the structure and spin that it has in HSE06, which gave no clearly lower state that it holds tightly.", "With r²SCAN, VASP also relaxed the states that are stable or nearly so in a larger supercell, of 168 atoms whose images lie 12.8 Å apart, and corrected them likewise. That changed their energies by +0.78 eV at +4, +0.50 eV at +3, +0.15 eV at +2, +0.06 eV at +1, +0.01 eV at 0, +0.02 eV at −1, +0.06 eV at −2, +0.17 eV at −3 and +0.33 eV at −4. DD-RSH-CAM wasn't run in that cell, and its energies at those charges are given the same changes. A still larger cell might move a level by up to as much again, either way. Any other charge takes the change of the nearest one that was repeated.", "As the Fermi level rises through the gap, the defect's charge seems to go from +4 to +3, then +2, then −2, then −3, then −4. (+4/+3) isn't settled, and came out 1.27 eV above the valence-band top and 4.38 eV below the conduction-band bottom. (+3/+2) lies 1.58 eV above the valence-band top and 4.06 eV below the conduction-band bottom. (+2/−2) lies 2.07 eV above the valence-band top and 3.58 eV below the conduction-band bottom. It takes more than one electron at once (negative U), and there the charge +1 lies 1.00 eV higher, 0 lies 0.40 eV higher and −1 lies 0.60 eV higher. (−2/−3) lies 2.37 eV above the valence-band top and 3.28 eV below the conduction-band bottom. (−3/−4) lies 3.64 eV above the valence-band top and 2.00 eV below the conduction-band bottom.", "Counting from the valence-band top, the study from r²SCAN's energies, in HSE06's gap of 4.7 eV, has (+4/+3) at 0.46 eV; (+3/0) at 1.10 eV; (0/−1) at 1.30 eV; (−1/−2) at 1.60 eV; (−2/−3) at 2.27 eV; (−3/−4) at 3.16 eV. Not all of that study's levels are settled.", "At a charge of −4, it has 6 O at 2.21 to 2.51 Å, where Ta had 6 O at 1.82 to 2.14 Å. At a charge of −2, with two unpaired electrons and 46% of the atoms' spin on one Ag, it has 6 O at 2.03 to 2.19 Å, where Ta had 6 O at 1.82 to 2.14 Å.", "The defect's own relaxation in DD-RSH-CAM gained 0.50 eV at +4, 0.63 eV at +3, 0.78 eV at +2, 0.60 eV at +1, 0.19 eV at 0, 0.03 eV at −1, 0.02 eV at −2, 0.04 eV at −3 and 0.10 eV at −4.", "At a charge of −2 the defect can capture an electron from the conduction-band bottom, which frees 3.28 eV. The atoms then move, by 2.3 amu^½ Å in mass-weighted distance, and give 1.08 eV to phonons, so the emission peaks at 2.20 eV. Of that relaxation, 0.35 eV is the correction for the cell's size, mostly for the ions' polarisation beyond it. The motion and its forces are only those within the cell. By the forces that set off that motion, the phonons' mean energy is 80 meV, and so the Huang–Rhys factor is 13. That makes the band 0.69 eV wide at half its height in the cold, and 0.73 eV at 300 K. The two states' parabolas cross 1.1 eV up, which is the classical barrier to capture without light. Any error in DD-RSH-CAM's gap passes into these energies. Stiff modes rule the phonons' mean energy, so the Huang–Rhys factor is a lower bound. This isn't the light of a transition within Ag's own d or f shells, which wasn't calculated. This hybrid's light, as it's calculated here, wasn't checked against measurement.", "Where Ag has a partly filled d or f shell, its levels are less sure, since its starting structures and spins come from semilocal functionals, and a hybrid too can misplace such a shell.", "The search can miss holes that are trapped on separate anions, and the hybrid was given a further start for them only where its notes say so, on one choice of atoms. So a state with several holes may lie lower than any here, by some tenths of an eV or more, which would move or add levels on the valence band's side.", "At a charge of +3 or +2, some of the holes are in a bond between the host's own O atoms. In DD-RSH-CAM the lowest such bond that we found in the perfect crystal, calculated likewise, has its own level (+2/0) 1.27 eV above the valence-band top. To move two of the defect's holes into one far away would cost 2.09 eV at +3 and 1.99 eV at +2. The perfect crystal wasn't tried with several such bonds, which may attract each other, so a level at which a second one forms may still be the host's.", "No charge more positive than +4 was calculated, though it may reach one, so a level may be missing, and the formation energy too high."]}, "run_times": ["HSE06 single point, with a search for lower states, in our DFT code, 2 runs (70 atoms): 444 to 2,304 s each on 8 vCPUs (AMD EPYC, Intel Xeon).", "HSE06 relaxation, with a search for lower states, in our DFT code (70 atoms): 16 s on one H200.", "HSE06 band edges of the host in our DFT code (14 atoms): 24 s on 16 vCPUs (AMD EPYC).", "HSE06 relaxation of the host's own cell in our DFT code (14 atoms): 191 s on 8 vCPUs (Intel Xeon).", "HSE06 band edges of the host in our DFT code (14 atoms): 157 s on 8 vCPUs (Intel Xeon).", "HSE06 relaxation, with a search for lower states, in our DFT code, 16 runs (70 atoms): 1,030 to 7,376 s each on 8 vCPUs (AMD EPYC, Intel Xeon).", "DD-RSH-CAM single point, with a search for lower states, in our DFT code, 2 runs (70 atoms): 620 to 1,849 s each on 8 vCPUs (AMD EPYC, Intel Xeon).", "DD-RSH-CAM relaxation, with a search for lower states, in our DFT code, 17 runs (70 atoms): 625 to 23,023 s each on 8 vCPUs (AMD EPYC, Intel Xeon).", "DD-RSH-CAM band edges of the host in our DFT code (14 atoms): 86 s on 16 vCPUs (AMD EPYC).", "DD-RSH-CAM relaxation of the host's own cell in our DFT code (14 atoms): 487 s on 8 vCPUs (Intel Xeon).", "DD-RSH-CAM band edges of the host in our DFT code (14 atoms): 159 s on 8 vCPUs (AMD EPYC).", "HSE06 single point of a reference in our DFT code, 2 runs (1 atoms): 16 to 27 s each on 8 vCPUs (AMD EPYC).", "r²SCAN single point, with a search for lower states, in our DFT code, 8 runs (70 atoms): 41 to 169 s each on 8 vCPUs (AMD EPYC, Intel Xeon).", "r²SCAN single point of a reference in our DFT code, 2 runs (1 atoms): 4 s each on 8 vCPUs (AMD EPYC).", "G₀W₀ of the host in our DFT code (14 atoms): 18 s on 16 vCPUs (AMD EPYC).", "G₀W₀ of a doped supercell in our DFT code, 2 runs (70 atoms): 80 to 114 s each on 16 vCPUs (Intel Xeon)."]}